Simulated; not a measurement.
{"formula": "Cr4GeC2As", "space_group": "P-6m2", "property": "magnetic moments under pressure", "method": {"name": "r²SCAN, from cells of slightly less and more volume with the shape and atoms relaxed, at 0 K", "program": "dft", "known_error": "In our tests of r²SCAN on three strongly magnetic metals, the net moment's fall with pressure was within 12% of the measured one in two of them, but three times too small in YFe₂, and in 29 crystals whose d ln m/d ln V was 1 or more, another meta-GGA found no magnetic order in half, and typically differed by a factor of two in the rest."}, "notes": ["r²SCAN can give V, Cr or Mn moments that are too large, or that the real metal lacks, and may then make it far too soft. In one test, on ten metals in which a third or more of the atoms were of those elements and had at least 1 μB, three bulk moduli were 24 to 43% below the measured ones, and the rest within 18%.", "The remaining notes are on the crystal's structure and ground state.", "r²SCAN puts the magnetic metals Cr, Fe and Co too low in energy beside many of their compounds, so one that has been made can seem unstable, most of all where that element is among its competing phases.", "r²SCAN can give a metal moments that are too large, or that the real one lacks, and can choose the wrong order."], "caution": "Some of these results are doubtful; see the notes after them.", "values": {"log_moment_slope_with_log_volume": 1.61, "hydrostatic_bulk_modulus_GPa": 131}, "structure": {"cell": {"a": 3.082, "c": 11.616}, "sites": [["Cr", "2g", 0, 0, 0.3437], ["Cr", "2h", "1/3", "2/3", 0.17], ["Ge", "1a", 0, 0, 0], ["C", "2i", "2/3", "1/3", 0.2548], ["As", "1d", "1/3", "2/3", 0.5]], "relaxed_in": "r²SCAN", "starting_structure": "a calculated one from the Open Quantum Materials Database"}, "ground_state": {"method": "r²SCAN", "program": "dft", "energy_above_hull_meV_per_atom": 43, "magnetic_order": "ferrimagnetic"}, "notes_on_the_results": {"notes": ["With 2% less and more volume (steps of 0.02 in ln V), and the shape and atoms relaxed, in the same magnetic order, the pressure changes by +2.63 and −2.61 GPa, which is a bulk modulus of 131 GPa. Each 1% of volume changes a by 0.29% and c by 0.41%.", "The integral of the spin density's size, which is 1.25 μB per atom, changes by −3.54% when squeezed and by +2.89% when stretched, so d ln m/d ln V is 1.61. The net moment changes by +0.225 and −0.158 μB per formula unit.", "Its elastic constants give a hydrostatic bulk modulus of 119 GPa instead, so the modulus and any slopes are rough."]}, "run_times": {"this_property": ["r²SCAN relaxation in a fixed cell, 5 runs (8 atoms, 1,280 k-points, spin-polarised): from 12 s (2 steps) to 24 s (4 steps) on 16 vCPUs (AMD EPYC), summing to 1.7 min."]}}